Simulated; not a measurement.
{"formula": "Y2Si2O7", "space_group": "P2_1/m", "property": "refractive index and optical absorption", "method": {"name": "r²SCAN by independent particles, moved to HSE06's gap, without excitons, local fields, phonons or spin–orbit coupling", "program": "dft", "known_error": "In our tests on 54 crystals with direct gaps over 1.2 eV, it missed the refractive index measured below the gap by 3% on average, while Abbe numbers were about a quarter too high, and absorption near the edge was often only half the measured."}, "notes": ["The onsets share the error of HSE06's gap. In our tests on 19 crystals other than halides to which it gave over 6 eV, HSE06 missed the measured gap, mostly an edge of absorption, by 0.65 eV on average, and was usually too narrow.", "The remaining notes are on the crystal's structure and ground state.", "The gap in r²SCAN is typically 20 to 30% too narrow, by our tests."], "caution": "The crystal's structure or ground state is in some doubt; see the notes after the results.", "structure": {"cell": {"a": 5.061, "b": 8.052, "c": 7.369, "beta": 106.93}, "sites": [["Y", "2a", 0, 0, 0], ["Y", "2d", 0.5, 0, 0.5], ["Si", "2e", 0.0246, 0.25, 0.6057], ["Si", "2e", 0.6011, 0.25, 0.1829], ["O", "2e", 0.3154, 0.25, 0.5569], ["O", "2e", 0.758, 0.25, 0.414], ["O", "2e", 0.819, 0.25, 0.061], ["O", "4f", 0.0361, 0.58, 0.2982], ["O", "4f", 0.4223, 0.0822, 0.1702]], "relaxed_in": "r²SCAN", "starting_structure": "a calculated one from the Materials Project"}, "values": {"refractive_index_at_long_wavelengths": 1.71, "electronic_permittivity": 2.94, "refractive_index_at_589_nm": 1.73, "refractive_index_at_589_nm_by_polarisation": {"at 22° from a": 1.72, "along b": 1.74, "at 39° from c": 1.74}, "birefringence_at_long_wavelengths": 0.017, "birefringence_at_589_nm": 0.018, "abbe_number": 61, "onset_of_direct_absorption_at_1_per_μm_eV": 6.89, "onset_above_band_gap_eV": 0.5, "onset_of_direct_absorption_at_10_per_μm_eV": 7.47, "direct_absorption_at_589_nm_per_μm": 0, "efficiency_of_an_ideal_solar_cell_0.5_μm_thick_by_direct_absorption_percent": 0.0}, "measured": ["Measured on Y2Si2O7 (phase not stated): refractive index 1.731 (at 589 nm, least principal value).", "Measured on Y2Si2O7 (phase not stated): refractive index 1.738 (at 589 nm, middle principal value).", "Measured on Y2Si2O7 (phase not stated): refractive index 1.744 (at 589 nm, greatest principal value)."], "ground_state": {"method": "r²SCAN", "program": "dft", "energy_above_hull_meV_per_atom": 33, "magnetic_order": "none"}, "notes_on_the_results": {"notes": ["Every transition is moved up by 1.12 eV, which makes the least direct gap 6.39 eV, as in HSE06. That is also its band gap.", "The transition across r²SCAN's least direct gap, at Γ, is weak: its Kane energy 2|p|²/m is 0.04 eV, as a mean over polarisations. The first transition at that point whose mean Kane energy is 1 eV or more lies 0.79 eV higher.", "Direct absorption that is under 1 per μm, but can still matter in a thick piece, begins at the least direct gap of 6.39 eV.", "Some polarisation reaches 1 per μm at 6.81 eV, and at 7.17 eV all of them do, a spread of 0.36 eV. The first polarisation lies at 24° from a and the last at 31° from c, 80° apart.", "Up to 13 eV, the mean ε₂, smoothed, has peaks of 3.9 at 9.8 eV and 3.9 at 12.3 eV.", "The remaining notes are on the crystal's structure and ground state.", "The crystal lies 33 meV per atom above another structure of this formula, a measured one (COD 2013549) in space group C2/m."]}, "run_times": {"this_property": ["HSE06 single point with band energies (22 atoms, 24 k-points, bands at 2 k-points): 52 s on 16 vCPUs (AMD EPYC).", "r²SCAN single point with independent-particle optics, 2 runs (22 atoms, 60 k-points): 23 s (1 k-point for the optics, 61 empty bands) and 15 min (84 empty bands) on 4 vCPUs (AMD EPYC).", "Together these used 75 vCPU-minutes."]}}